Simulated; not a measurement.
{"formula": "NaGaH3BP2O10", "space_group": "C2/c", "property": "phonon spectrum", "method": {"name": "harmonic phonons by finite displacements in r²SCAN", "program": "Our DFT code for the forces and phonopy 4.13 for the interpolation, with our own scripts for the force constants and sums", "known_error": "In our tests of r²SCAN, 11 of 136 crystals with a measured structure had an imaginary mode, and in 7 crystals whose lowest mode was at 20i to 73i cm⁻¹, VASP's lay within 9 cm⁻¹ of it."}, "notes": ["The force constants are from frozen waves at 6 distinct wavevectors, on a superlattice that is at least 13 Å across.", "The LO–TO splitting is from Born charges and ε∞ found by perturbation theory in our DFT code with r²SCAN.", "The optical frequencies at Γ are without the shift of the longitudinal modes.", "The zone's boundary is listed only where a wave doubles the cell.", "The dispersion's lines are in the reciprocal axes of the conventional cell, and run from Γ up to the wave that doubles the primitive cell. A point with * is interpolated, which is least sure for the lowest branches, and can make a real mode imaginary. At ζ = 0 the longitudinal modes have their shift for that direction. Only the lowest and the highest modes are listed, and … stands for the rest.", "A negative frequency is an imaginary one.", "Wavevectors q are in the reciprocal axes of the conventional cell.", "The remaining notes are on the crystal's structure and ground state.", "The gap in r²SCAN is typically 20 to 30% too narrow, by our tests."], "caution": "Some of these results are doubtful; see the notes after them.", "structure": {"cell": {"a": 10.395, "b": 8.114, "c": 9.074, "beta": 116.5}, "sites": [["Na", "4e", 0, 0.1351, 0.25], ["Ga", "4c", 0.25, 0.25, 0], ["H", "4d", 0.25, 0.25, 0.5], ["H", "8f", -0.0099, 0.3181, 0.9272], ["B", "4e", 0, 0.5298, 0.25], ["P", "8f", 0.2224, 0.0666, 0.6778], ["O", "8f", 0.0621, 0.3703, 0.9013], ["O", "8f", 0.1108, 0.4205, 0.2484], ["O", "8f", 0.1619, 0.1995, 0.5413], ["O", "8f", 0.1719, 0.1064, 0.11], ["O", "8f", 0.1743, 0.0983, 0.8105]], "relaxed_in": "r²SCAN", "starting_structure": "a measured one from the Crystallography Open Database"}, "values": {"has_imaginary_modes": true, "most_imaginary_frequency_cm-1": -562, "most_imaginary_at": "Γ", "highest_frequency_cm-1": 3569, "optical_frequencies_at_gamma_cm-1": [-562, -488, 118, 122, 130, 135, 140, 141, 143, 148, 150, 155, 166, 171, 176, 179, 182, 189, 189, 196, 201, 204, 207, 221, 224, 234, 247, 249, 258, 274, 296, 300, 315, 319, 341, 351, 351, 364, 395, 406, 406, 408, 410, 422, 453, 472, 475, 485, 488, 491, 496, 520, 521, 538, 548, 554, 565, 590, 597, 603, 606, 610, 613, 620, 652, 656, 656, 660, 671, 734, 741, 879, 893, 942, 942, 958, 963, 1011, 1012, 1030, 1039, 1039, 1046, 1056, 1099, 1100, 1110, 1110, 1120, 1144, 1162, 1163, 1186, 1214, 1214, 1232, 1245, 1289, 1299, 1518, 1522, 3548, 3550, 3555, 3556], "highest_longitudinal_frequency_at_gamma_cm-1": 3569, "frequencies_at_zone_boundary_cm-1": {"q = (1/2, 1/2, 1/2)": [-525, -375, 74, 81, 96, 101, 118, 123, 128, 139, 142, 150, 153, 157, 160, 161, 163, 175, 179, 186, 193, 195, 197, 206, 208, 210, 224, 225, 227, 238, 253, 267, 271, 282, 305, 316, 327, 334, 352, 355, 368, 372, 399, 400, 404, 408, 429, 438, 468, 470, 484, 485, 500, 510, 518, 537, 546, 555, 558, 569, 569, 594, 602, 611, 618, 628, 632, 650, 656, 664, 674, 689, 734, 737, 879, 891, 929, 959, 964, 970, 1012, 1014, 1032, 1035, 1043, 1054, 1086, 1100, 1101, 1120, 1127, 1135, 1144, 1153, 1169, 1187, 1222, 1239, 1243, 1257, 1294, 1326, 1518, 1525, 3550, 3552, 3558, 3563], "q = (1/2, 1/2, 0)": [-523, -423, 79, 101, 104, 109, 113, 122, 125, 135, 144, 145, 146, 153, 158, 162, 164, 169, 170, 182, 183, 196, 203, 208, 208, 213, 229, 230, 240, 241, 258, 263, 274, 280, 289, 317, 331, 342, 347, 348, 375, 381, 394, 398, 408, 413, 431, 433, 465, 478, 479, 488, 498, 509, 518, 532, 548, 552, 558, 565, 566, 600, 604, 606, 607, 622, 644, 648, 661, 662, 664, 702, 732, 737, 884, 885, 941, 945, 961, 976, 1011, 1021, 1030, 1034, 1040, 1069, 1083, 1084, 1109, 1116, 1117, 1136, 1147, 1149, 1175, 1186, 1227, 1235, 1243, 1252, 1284, 1332, 1519, 1523, 3550, 3552, 3559, 3562], "q = (1, 0, 0)": [-497, -467, 77, 82, 104, 114, 121, 130, 134, 138, 139, 149, 151, 152, 157, 169, 170, 173, 182, 185, 186, 201, 202, 206, 210, 212, 219, 226, 237, 254, 256, 265, 275, 276, 291, 296, 304, 328, 356, 356, 359, 393, 394, 403, 407, 416, 421, 437, 453, 470, 491, 495, 498, 516, 527, 535, 548, 555, 558, 565, 572, 579, 592, 608, 612, 618, 623, 637, 667, 676, 688, 694, 732, 760, 879, 884, 948, 948, 959, 980, 1011, 1021, 1030, 1039, 1051, 1058, 1060, 1093, 1093, 1107, 1131, 1133, 1136, 1163, 1164, 1213, 1234, 1235, 1243, 1263, 1283, 1324, 1518, 1520, 3548, 3559, 3560, 3565], "q = (1, 0, 1/2)": [-457, -457, 106, 106, 119, 119, 127, 127, 136, 136, 143, 143, 152, 152, 159, 159, 166, 166, 172, 172, 187, 187, 205, 205, 219, 219, 228, 228, 232, 232, 247, 247, 279, 279, 297, 297, 337, 337, 345, 345, 372, 372, 399, 399, 408, 408, 428, 428, 464, 464, 481, 481, 505, 505, 537, 537, 552, 552, 565, 565, 571, 571, 604, 604, 614, 614, 629, 629, 678, 678, 688, 688, 745, 745, 886, 886, 944, 944, 966, 966, 1015, 1015, 1035, 1035, 1054, 1054, 1075, 1075, 1104, 1104, 1135, 1135, 1161, 1161, 1176, 1176, 1239, 1239, 1253, 1253, 1308, 1308, 1519, 1519, 3551, 3551, 3565, 3565], "q = (0, 0, 1/2)": [-437, -437, 68, 68, 89, 89, 119, 119, 128, 128, 141, 141, 146, 146, 153, 153, 176, 176, 187, 187, 194, 194, 194, 194, 211, 211, 225, 225, 232, 232, 270, 270, 290, 290, 326, 326, 341, 341, 353, 353, 374, 374, 397, 397, 415, 415, 444, 444, 480, 480, 483, 483, 492, 492, 525, 525, 541, 541, 562, 562, 598, 598, 607, 607, 616, 616, 645, 645, 656, 656, 669, 669, 737, 737, 884, 884, 942, 942, 978, 978, 1014, 1014, 1034, 1034, 1042, 1042, 1076, 1076, 1115, 1115, 1131, 1131, 1160, 1160, 1185, 1185, 1213, 1213, 1238, 1238, 1306, 1306, 1522, 1522, 3550, 3550, 3555, 3555]}, "dispersion_cm-1": {"(ζ, 0, 0)": {"ζ = 0": [-544, -488, 0, 0, 0, 118, 122, 130, 135, 140, 141, 143, 150, 153, 155, 166, 171, "…", 1522, 3550, 3555, 3556, 3562], "ζ = 1/2*": [-522, -469, 56, 63, 95, 122, 127, 130, 136, 141, 145, 146, 152, 154, 157, "…", 1520, 3549, 3557, 3560, 3561], "ζ = 1": [-497, -467, 77, 82, 104, 114, 121, 130, 134, 138, 139, 149, 151, 152, 157, "…", 1520, 3548, 3559, 3560, 3565]}, "(0, ζ, 0)": {"ζ = 0": [-562, -298, 0, 0, 0, 118, 122, 132, 135, 140, 141, 144, 148, 150, 160, 166, 171, "…", 1526, 3548, 3550, 3556, 3562], "ζ = 1/2*": [-509, -410, 72, 85, 114, 118, 121, 129, 131, 136, 141, 145, 146, 150, 153, "…", 1523, 3548, 3554, 3558, 3561], "ζ = 1": [-497, -467, 77, 82, 104, 114, 121, 130, 134, 138, 139, 149, 151, 152, 157, "…", 1520, 3548, 3559, 3560, 3565]}, "(0, 0, ζ)": {"ζ = 0": [-488, -387, 0, 0, 0, 118, 122, 130, 135, 140, 143, 143, 148, 150, 155, 166, 176, "…", 1523, 3548, 3550, 3555, 3556], "ζ = 1/4*": [-473, -402, 36, 46, 70, 102, 114, 127, 129, 133, 140, 141, 147, 152, 155, "…", 1523, 3549, 3550, 3555, 3556], "ζ = 1/2": [-437, -437, 68, 68, 89, 89, 119, 119, 128, 128, 141, 141, 146, 146, 153, 153, 176, 176, 187, 187, 194, 194, 194, 194, 211, 211, 225, 225, 232, 232, "…", 1238, 1238, 1306, 1306, 1522, 1522, 3550, 3550, 3555, 3555]}}, "density_of_states": {"bin_width_cm-1": 200, "percent_of_modes": [19, 19, 17, 11, 6, 15, 6, 2, 0, 0, 0, 0, 0, 0, 0, 0, 0, 4], "percent_imaginary": 1.9}, "mean_frequency_cm-1": null, "zero_point_energy_meV_per_atom": null, "vibrational_entropy_J_per_K_mol_atoms": null, "isochoric_heat_capacity_J_per_K_mol_atoms": null}, "ground_state": {"method": "r²SCAN", "program": "our DFT code", "energy_above_hull_meV_per_atom": 0, "magnetic_order": "none"}, "notes_on_the_results": {"notes": ["There are imaginary modes at 6 of the 6 wavevectors that were calculated. The lowest calculated mode is 562i cm⁻¹ at Γ. It has 63% of its kinetic energy on H, 21% on P and 12% on O. H moves furthest. So the crystal would distort at 0 K, unless zero-point motion prevents it. Heat can make such a structure stable, which harmonic phonons can't show.", "The sums over the modes don't count as values, since they need every mode to be real. With every imaginary mode, which is 1.9% of all, taken as a real one of the same size, the sums over the zone give a mean frequency of 695 cm⁻¹, a zero-point energy of 129.2 meV per atom, and at 298 K an entropy of 12.9 and a heat capacity of 13.9 J/(K·mol of atoms). The lowest gap in the spectrum runs from 716 to 727 cm⁻¹.", "The remaining notes are on the crystal's structure and ground state.", "Learned potentials relaxed some other structures of this formula and put them higher, and DFT didn't calculate them, so one may still be lower."]}, "run_times": {"this_property": ["Our DFT code, r²SCAN single point, 257 runs: from 9 s (36 atoms, 4×4×4 k-mesh) to 40 s (72 atoms, 32 k-points) on 16 vCPUs, summing to 1.7 h.", "Our DFT code, r²SCAN DFPT permittivity and Born charges with their ground state (36 atoms, 32 k-points, further k-points of its own for the field's response): 27 s on 16 vCPUs (AMD EPYC).", "phonopy, phonon spectrum and thermal properties from given force constants (36 atoms): 18 s on 4 vCPUs (AMD EPYC).", "phonopy, phonon density of states from given force constants (36 atoms): 7 s on 4 vCPUs (AMD EPYC).", "phonopy, phonon dispersion from given force constants (36 atoms): 2 s on 4 vCPUs (AMD EPYC).", "Together these used 27 vCPU-hours."]}}